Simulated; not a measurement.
{"formula": "ThRh2B2C", "space_group": "I4/mmm", "property": "phonon-limited electrical resistivity", "method": {"name": "Harmonic phonons and their coupling to the electrons by linear response in PBEsol, with spin–orbit coupling, and then the Boltzmann equation, whose result our own script scales to the converged plasma energy", "program": "dft", "known_error": "In our tests on 16 heavy metals it gave 0.6 to 1.3 times the measured resistivities, and typically 0.85 times."}, "notes": ["The mesh of phonons stands for a supercell 11 Å wide. The electrons' smearing of 0.4 eV, with which the phonons were calculated, can hide a weak charge-density wave. For the sums over the Fermi surface, the phonons and their coupling were interpolated onto a much denser mesh.", "The resistivity that is given without an axis is the inverse of the conductivity's mean over directions, the mean free path is a mean too, and the plasma energy a root mean square.", "In our tests on 19 superconductors, which were without spin–orbit coupling, λ in PBEsol missed the value inferred from experiment by a factor of 1.4 on average.", "It's in PBEsol since we don't run r²SCAN's linear response with spin–orbit coupling."], "caution": "Some of these results are doubtful; see the notes after them.", "structure": {"cell": {"a": 3.867, "c": 10.208}, "sites": [["Th", "2a", 0, 0, 0], ["Rh", "4d", 0, 0.5, 0.25], ["B", "4e", 0, 0, 0.3515], ["C", "2b", 0, 0, 0.5]], "relaxed_in": "r²SCAN", "starting_structure": "a calculated one from the Open Quantum Materials Database"}, "values": {"resistivity_300K_microohm_cm": 13, "resistivity_by_axis_300K_microohm_cm": {"a": 14, "c": 11}, "resistivity_rise_300K_percent_per_K": 0.42, "resistivity_77K_microohm_cm": 1.6, "resistivity_of_8nm_wire_along_best_of_three_axes_300K_microohm_cm": 26, "current_weighted_mean_free_path_300K_nm": 15, "drude_lifetime_300K_fs": 21, "electronic_thermal_conductivity_by_wiedemann_franz_300K_W_per_m_K": 58, "plasma_energy_eV": 4.3, "plasma_energy_by_axis_eV": {"a": 4.1, "c": 4.8}, "root_mean_square_fermi_speed_1e6_m_per_s": 0.68, "states_of_both_spins_at_fermi_level_per_eV_per_atom": 0.19, "electron_phonon_coupling_lambda": 0.24, "transport_electron_phonon_coupling": 0.24, "phonon_energy_below_which_half_of_the_transport_coupling_lies_meV": 20, "phonon_energy_below_which_half_of_the_resistivity_at_77K_lies_meV": 12}, "ground_state": {"method": "r²SCAN", "program": "dft", "energy_above_hull_meV_per_atom": 0, "magnetic_order": "none"}, "notes_on_the_results": {"notes": ["The values aren't for the structure given, but for the one to which it relaxes again in PBEsol without spin–orbit coupling, where its volume is 1.9% smaller.", "In μΩ cm, the resistivity is 1207 times the transport coupling, λ_tr, over the square of the plasma energy in eV, times 0.85 for how fully 300 K excites the phonons, and times 0.96 for the rest: the current favours the states that scatter least, and the bands change within kT of the Fermi level. The rise with temperature and the value at 77 K are by Ziman's formula, which at 77 K lay 10 to 80% above the full Boltzmann equation in our tests.", "The wire is a square one along c, the best of three directions at right angles, whose walls scatter every electron diffusely. Wires in other directions may differ: in our two tests on cubic metals, they gave up to 7% more in NiAl, and about twice as much in ReO₃.", "The mean free path isn't scaled to the converged plasma energy, and its convergence with the mesh for the Fermi surface wasn't checked. With an eighth of the points on the mesh for the Fermi surface, the resistivity comes out within 1%, and the wire's differs by under 1%. The full mesh's density of states is within 3% of the converged one. The phonons' own mesh wasn't refined. The phonons were calculated directly at none of the wavevectors that would double the primitive cell, so an instability there could be missed."]}, "run_times": {"this_property": ["PBEsol single point, 2 runs (6 atoms): 6 s (147 k-points) and 8 s (1,200 k-points) on 4 vCPUs (Intel Xeon).", "PBEsol relaxation (6 atoms, 512 k-points, 5 steps): 10 s on 4 vCPUs (Intel Xeon).", "PBEsol+SOC DFPT electron–phonon coupling with its ground state, Boltzmann resistivity and Eliashberg equations (6 atoms, 9×9×9 k-mesh, 3×3×3 q-mesh, 22×22×22 fine k- and q-mesh): 2.1 h on 60 vCPUs (Intel Xeon).", "Together these used 124 vCPU-hours."]}}